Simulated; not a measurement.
{"formula": "Y16Mg3Rh4Al", "space_group": "R3m", "property": "relaxed structure and formation energy", "method": {"name": "r²SCAN", "program": "dft", "known_error": "On alloys and other crystals with few anions or none in our tests, it missed measured formation enthalpies by 0.05 eV per atom and volumes by 1.5% on average. Its competing phases and elements may have used any of our builds. Put on one zero, their energies agreed within 0.13 meV per atom in nine of ten, but about one magnetic run in fifty ended in another state."}, "notes": ["A learned potential took the relaxation's first steps, and DFT finished it. No distortion of lower symmetry was looked for, except any that an order of spins or orbitals brings, so the crystal may be unstable against one.", "The hull is built from a list of measured and predicted phases of these elements, in the same method. Most of those were relaxed by a learned potential and then loosely by DFT, which in a few left the potential's cell as it was.", "In our tests the cohesive energies of 22 transition metals missed by 0.4 eV per atom on average, and a compound carries its elements' errors in proportion.", "The states at the Fermi level are averaged over about 0.1 eV.", "A label such as Y1 counts that element's sites, in the structure's order.", "The formation energy is relative to hcp Y (ferromagnetic in r²SCAN, unlike the real metal; the moments lower that metal by about 40 meV per Y atom), hcp Mg, fcc Rh and fcc Al.", "Our list of phases has no other structure of this formula, so none was compared."], "caution": "Some of these results are doubtful; see the notes after them.", "values": {"formation_energy_eV_per_atom": -0.435, "energy_above_hull_meV_per_atom": 0, "cohesive_energy_eV_per_atom": 4.45, "band_gap_eV": 0.0, "states_at_fermi_level_per_eV_per_atom": 0.73, "unenhanced_sommerfeld_coefficient_mJ_per_K2_per_mol_of_atoms": 1.72, "density_g_per_cm3": 4.97, "volume_Å3_per_atom": 26.92, "magnetic_order": "ferromagnetic", "kind_of_order_is_decided_in_this_method": false, "net_moment_μB_per_formula_unit": 2.35, "dimensions_of_bonding": 3, "is_polar": true, "nearest_neighbours_Å": {"Y–Rh": 2.81, "Mg–Mg": 3.03, "Mg–Al": 3.06, "Y–Al": 3.23, "Y–Mg": 3.35}, "neighbours": {"Y1": "3 Rh at 2.83 Å, 3 Mg at 3.54 Å and 3 Y at 3.55 Å", "Y2": "1 Al at 3.23 Å, 1 Mg at 3.41 Å, 10 Y at 3.48 to 3.66 Å and 2 Rh at 3.53 Å", "Y3": "2 Rh at 2.83 Å (152° apart), 1 Mg at 3.48 Å, 1 Al at 3.50 Å and 10 Y at 3.61 to 3.72 Å", "Y4": "3 Rh (2 at 2.83 and 1 at 2.84 Å), 2 Mg at 3.46 Å, 9 Y at 3.48 to 3.80 Å and 1 Al at 3.49 Å", "Y5": "2 Mg at 3.35 Å, 2 Rh at 3.49 and 3.52 Å and 10 Y (2 at 3.52, 6 at 3.63 and 2 at 3.64 Å)", "Y6": "2 Rh at 2.81 and 2.82 Å (154° apart), 2 Mg at 3.58 Å and 10 Y at 3.64 to 3.70 Å", "Mg": "2 Mg at 3.03 Å, 1 Al at 3.06 Å and 9 Y at 3.35 to 3.58 Å [icosahedron]", "Rh1 and Rh2": "9 Y (6 at 2.81 to 2.84 and 3 at 3.49 to 3.53 Å)", "Al": "3 Mg at 3.06 Å and 9 Y (3 at 3.23, 3 at 3.49 and 3 at 3.50 Å) [icosahedron]"}, "lowest_mixture_of_other_formulas": [{"formula": "Y4MgRh", "space_group": "F-43m", "share_of_atoms": 0.739, "formation_energy_eV_per_atom": -0.4, "structure_is_from": "the Materials Project"}, {"formula": "Y14Rh3Al3", "space_group": "P4_2/nmc", "share_of_atoms": 0.217, "formation_energy_eV_per_atom": -0.479, "structure_is_by_analogy": true}, {"formula": "Y5Rh3Al2", "space_group": "I2_13", "share_of_atoms": 0.036, "formation_energy_eV_per_atom": -0.792, "structure_is_by_analogy": true}, {"formula": "Y2MgAl", "space_group": "Fm-3m", "share_of_atoms": 0.007, "formation_energy_eV_per_atom": -0.319, "structure_is_from": "the Materials Project"}], "energy_above_that_mixture_meV_per_atom": -4}, "structure": {"cell": {"a": 9.722, "c": 23.677}, "sites": [["Y", "3a", 0, 0, 0], ["Y", "9b", 0.1229, 0.8771, 0.6588], ["Y", "9b", 0.1274, 0.8726, 0.4088], ["Y", "9b", 0.2029, 0.7971, 0.7942], ["Y", "9b", 0.2089, 0.7911, 0.2], ["Y", "9b", 0.2082, 0.7918, 0.9498], ["Mg", "9b", 0.2296, 0.7704, 0.5365], ["Rh", "3a", 0, 0, 0.2038], ["Rh", "9b", 0.1452, 0.8548, 0.0598], ["Al", "3a", 0, 0, 0.7635]], "relaxed_in": "r²SCAN", "before_relaxation": {"source": "a guess, made by putting other elements into another crystal's structure, and relaxing or resizing it with learned potentials", "space_group": "R3m", "cell": {"a": 9.737, "c": 23.616}, "sites": [["Y", "3a", 0, 0, 0], ["Y", "9b", 0.1235, 0.8765, 0.6578], ["Y", "9b", 0.1275, 0.8725, 0.4081], ["Y", "9b", 0.202, 0.798, 0.7946], ["Y", "9b", 0.2081, 0.7919, 0.1993], ["Y", "9b", 0.2082, 0.7918, 0.9499], ["Mg", "9b", 0.2296, 0.7704, 0.5366], ["Rh", "3a", 0, 0, 0.2036], ["Rh", "9b", 0.1455, 0.8545, 0.0612], ["Al", "3a", 0, 0, 0.7626]]}}, "notes_on_the_results": {"notes": ["The relaxed crystal is itself among the listed phases, one built by analogy with a form of Y₁₆Mg₃Ni₄Al.", "The magnetic order is undecided, since the lowest states are too close to rank with confidence. DFT often gives a metal weak moments that the real one lacks, so this one's may not be real."]}, "run_times": {"relaxation_and_ground_state": ["The learned potential PET-MAD, first guess at the structure, which DFT may not use (24 atoms): 10 s on 4 vCPUs (Intel Xeon).", "r²SCAN single point, 2 runs (24 atoms): 28 s (4×4×4 k-mesh, light settings) and 67 s (16 k-points, spin-polarised) on 4 vCPUs (Intel Xeon).", "r²SCAN single point, 10 runs: from 21 s (24 atoms, 5×5×5 k-mesh) to 2.2 min (24 atoms, 4×4×4 k-mesh, spin-polarised, light settings) on 16 vCPUs, summing to 9.4 min.", "r²SCAN relaxation (24 atoms, 4×4×4 k-mesh, spin-polarised, 5 steps): 1.7 min on 16 vCPUs (Intel Xeon).", "r²SCAN single point with band energies (24 atoms, 5×5×5 k-mesh, bands at 60 k-points, spin-polarised): 2.6 min on 16 vCPUs (AMD EPYC).", "Together these used 3.8 vCPU-hours."]}}